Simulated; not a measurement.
{"formula": "CaPdSi", "space_group": "P2_13", "property": "optical response and colour of a metal", "method": {"name": "r²SCAN", "program": "dft", "known_error": "In our tests on 21 metals, its reflectance near 633 nm missed the measured one by 4 percentage points in the median, but by 19 to 28 in copper, TiN and AuAl₂, and in an earlier test by 38 in VN."}, "notes": ["The spectrum is that of independent particles, without local fields or spin–orbit coupling. The free electrons' damping isn't calculated, but taken as 0.1 eV. The transitions between bands are smeared by 0.1 eV, and their lifetimes, which would smooth peaks and dips, are left out.", "A reflectance is a flat surface's at normal incidence, and the colour is that of its mirror reflection in daylight. They and ε are means over polarisations. The film is free-standing and has that mean ε, and the sunlight is AM1.5G. The sphere is far smaller than the wavelength, and a value for a range is a mean over photon energy. The dip is the lowest clear local minimum from 390 to 750 nm, and its place is only rough.", "The lowest plasmon is taken as the first energy at which ε₁ rises through zero with an ε₂ under 2, or under 5 if that zero is sharp. The strongest peak of energy loss can lie far higher. Over 8 eV ε₁ often grazes zero, so the plasmon can be many eV wide, and another zero could have counted. Its energy hasn't been tested against measurement."], "caution": "The crystal's structure or ground state is in some doubt; see the notes after the results.", "values": {"unscreened_plasma_energy_of_free_electrons_eV": 2.68, "lowest_plasmon_eV": 12.55, "interband_onset_eV": null, "reflectance_percent": {"450 nm": 55, "550 nm": 52, "633 nm": 53, "650 nm": 53}, "permittivity_at_633_nm": {"ε1": -1.0, "ε2": 18}, "dip_in_reflectance": {"wavelength_nm": 570, "reflectance_percent": 51}, "interband_ε2": {"0.5 eV": 34, "0.75 eV": 45, "1 eV": 40, "1.25 eV": 25, "1.5 eV": 20, "2 eV": 18, "3 eV": 9.3, "5 eV": 4.9}, "plasmonic_quality_−ε1/ε2_at_633_nm": 0.06, "colour_CIELAB": {"L*": 78, "a*": 0, "b*": -2, "C*": 2}, "sunlight_absorbed_by_an_opaque_piece_percent": 44, "daylight_through_a_10_nm_film_percent": 26, "absorption_of_a_small_sphere_in_water_um2_per_um3": {"400 to 700 nm": 19, "700 to 1350 nm": 6.0}, "mean_interband_ε2_from_800_to_2500_nm": 34}, "structure": {"cell": {"a": 6.351}, "sites": [["Ca", "4a", 0.1228, 0.1228, 0.1228], ["Pd", "4a", 0.4164, 0.4164, 0.4164], ["Si", "4a", 0.8283, 0.8283, 0.8283]], "relaxed_in": "r²SCAN", "starting_structure": "a calculated one from the Alexandria database"}, "ground_state": {"method": "r²SCAN", "program": "dft", "energy_above_hull_meV_per_atom": 44, "magnetic_order": "none"}, "notes_on_the_results": {"notes": ["The mean ε₁ first rises through zero at 0.36 eV, but with an ε₂ of 41 that is too damped to count as a plasmon. The lowest zero that is sharp, or has little loss, is the plasmon at 12.55 eV.", "Up to 8 eV, the mean ε₂ of the transitions between bands has a local peak of 46 at 0.7 eV. It is already over 1 at 0.3 eV, the lowest energy that is looked at, so no onset is given. A clear window, in which it stays under 1 just above the plasmon, is looked for only where the plasmon lies under 5 eV.", "Between 0.5 and 5 eV, a small sphere of it in water absorbs with its most prominent peak at 4.32 eV, where its cross-section for each volume is 85 μm² per μm³ and ε is −1.5 + 4.5i. The sphere's plasmon needs ε₁ near −3.5 and a small ε₂.", "The remaining notes are on the crystal's structure and ground state.", "Another structure of this formula, one from the Materials Project in space group P2_1/c, lies 37 meV per atom below the crystal."]}, "run_times": {"this_property": ["r²SCAN single point with independent-particle optics (12 atoms, 250 k-points, 178 bands, k·p interpolation between the k-points): 1.7 min on 4 vCPUs (Intel Xeon)."]}}